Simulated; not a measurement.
{"formula": "Sc5Si3", "space_group": "P6_3/mcm", "property": "a structure, formation energy and energy above competing phases from up to four learned potentials", "method": {"name": "a look by learned potentials, starting from the crystal as relaxed in r²SCAN", "program": "UPET 0.3.1; MACE 0.3.16; ASE 3.30", "run_in": "the learned potential PET-MAD", "as_run": ["Learned potentials relaxed the crystal again, with its symmetry kept, so the structure and all values here come from their relaxations and not from DFT's. They give no moments and no gap. This is PET-MAD's structure."], "in_general": "Up to four learned potentials, and not DFT, relax the crystal, its elements and its likeliest competing phases: PET-MAD 1.6 and PET-OMATPES, which learned r²SCAN, and PET-OMat and MACE-MPA-0, which learned PBE. The first that suits it gives the values. None has dispersion or tells magnetic orders apart. For nine in ten dense, nonmagnetic crystals, volume was within 1% of r²SCAN's, and energy above competing phases within 25 meV per atom. ASE relaxes each structure, and our own scripts compare their energies. A gas is taken as a solid, with a fixed correction to r²SCAN's gas in the potentials that learned that functional."}, "notes": ["potential | learned from | space group | volume (Å³ per atom) | formation energy (eV per atom) | height above the lowest mixture (meV per atom)", "Fixed settings of the potentials' relaxations of a crystal and its competing phases, unless a run says otherwise: BFGS moves the atoms and the cell together, in steps of up to 0.15 Å, until the forces are under 0.003 eV/Å or ten energies in a row lie within 0.04 meV per atom. It stops after 300 steps, or fewer in a cell of over 20 atoms, and has then settled only if its energy moved by under 2 meV per atom in the last fifth of those steps."], "structure": {"cell": {"a": 7.889, "c": 5.833}, "sites": [["Sc", "4d", "1/3", "2/3", 0], ["Sc", "6g", 0.2421, 0, 0.25], ["Si", "6g", 0.6058, 0, 0.25]], "relaxed_in": "r²SCAN", "starting_structure": "a calculated one from the Materials Project"}, "values": {"volume_in_a_learned_potential_at_its_own_relaxed_structure_in_Å³_per_atom": 19.65, "formation_energy_in_a_learned_potential_at_its_own_relaxed_structures_in_eV_per_atom": -0.828, "energy_above_competing_phases_in_a_learned_potential_at_its_own_relaxed_structures_in_meV_per_atom": -86}, "notes_on_the_results": {"notes": ["Learned potentials relaxed the crystal again, with its symmetry kept, so the structure and all values here come from their relaxations and not from DFT's. They give no moments and no gap. This is PET-MAD's structure.", "Relaxed Sc₅Si₃: space group P6_3/mcm, 16 atoms in the primitive cell, 19.65 Å³ per atom, 3.26 g/cm³", "{\"group\": \"P6_3/mcm\", \"cell\": {\"a\": 7.894, \"c\": 5.826}, \"sites\": [[\"Sc\", \"4d\", \"1/3\", \"2/3\", 0], [\"Sc\", \"6g\", 0.2422, 0, 0.25], [\"Si\", \"6g\", 0.6063, 0, 0.25]]}", "Neighbours: Sc1 has 6 Si at 2.83 Å and 8 Sc (2 at 2.91 and 6 at 3.38 Å). Sc2 has 5 Si (2 at 2.72, 1 at 2.87 and 2 at 3.15 Å) and 10 Sc (2 at 3.31, 4 at 3.38 and 4 at 3.48 Å). Si has 9 Sc at 2.72 to 3.15 Å. The shortest Si–Si distance is 3.36 Å.", "PET-MAD | r²SCAN | P6_3/mcm | 19.65 | −0.828 | −86", "PET-OMATPES | r²SCAN | P6_3/mcm | 19.71 | −0.797 | −69", "PET-OMat | PBE | P6_3/mcm | 19.65 | −0.767 | −81", "MACE-MPA-0 | PBE | P6_3/mcm | 19.77 | −0.767 | −61", "Each potential's energies are on its own scale. It relaxed the elements too, and the listed phases that were likeliest to compete: 2 compounds of other formulas. In PET-MAD the energy above these competing phases is −86 meV per atom, which is the height above the mixture.", "In each potential, the lowest mixture is 94% Sc₃Si₂ (from OQMD, space group P4/mbm) and 6% elemental Sc (space group P6_3/mmc), by atoms.", "Relaxing the crystal took 8 steps in PET-MAD, 8 steps in PET-OMATPES (from PET-MAD's result), 3 steps in PET-OMat and 11 steps in MACE-MPA-0."]}, "run_times": {"this_calculation": ["The learned potentials MACE-MPA-0, PET-MAD, PET-OMat and PET-OMATPES, relaxation in each, 7 runs: from 20 s (16 atoms) to 32 s (36 atoms) on 4 vCPUs (AMD EPYC), summing to 3.0 min."]}}